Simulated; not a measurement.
{"formula": "Ba2Pd5Cu5", "space_group": "Pmmm", "property": "Bader charges", "method": {"name": "r²SCAN, with Bader's analysis of the density", "program": "our DFT code", "known_error": "In our tests on over 100 crystals, our DFT code's and VASP's mean charges of an element differed by 0.01 e in the median, and by about 0.3 e at most, in perchlorates, where our DFT code's match a calculation with all the electrons."}, "notes": ["Sites are numbered by element in the order of the structure's list, and are given only where an element's atoms differ by 0.05 e or more.", "A Bader charge is not an oxidation state: in a salt it's usually smaller, and in an alloy it also counts how the atoms share the space.", "Our own script averages the atoms' charges, and gives any maximum of the density on a bond between two like atoms of a non-metal or metalloid to those atoms.", "Electrons between the atoms, as in an electride, count as an atom's unless the density has a maximum there."], "structure": {"cell": {"a": 4.242, "b": 5.306, "c": 9.534}, "sites": [["Ba", "1a", 0, 0, 0], ["Ba", "1g", 0, 0.5, 0.5], ["Pd", "1d", 0.5, 0, 0.5], ["Pd", "2q", 0, 0, 0.3162], ["Pd", "2r", 0, 0.5, 0.165], ["Cu", "1f", 0.5, 0.5, 0], ["Cu", "4v", 0.5, 0.2525, 0.2462]], "relaxed_in": "r²SCAN", "starting_structure": "a calculated one from the Alexandria database"}, "values": {"mean_charges_e": {"Ba": 1.24, "Pd": -0.47, "Cu": -0.02}, "charges_of_unlike_sites_e": {"Ba1": 1.21, "Ba2": 1.27, "Pd1": -0.45, "Pd2": -0.45, "Pd3": -0.51}, "mean_basin_volumes_Å3": {"Ba": 23.3, "Pd": 18.7, "Cu": 14.9}}, "ground_state": {"method": "r²SCAN", "program": "our DFT code", "energy_above_hull_meV_per_atom": 73, "magnetic_order": "none"}, "run_times": {"this_property": ["Our DFT code, r²SCAN single point with Bader charges (12 atoms, 432 k-points): 26 s on 16 vCPUs (Intel Xeon)."]}}